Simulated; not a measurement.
{"formula": "K3BP2", "space_group": "C2/c", "property": "dielectric response", "method": {"name": "r²SCAN perturbation theory for the field, and r²SCAN+rVV10 finite displacements for the vibrations, at 0 K", "program": "dft", "known_error": "In our tests against measurements, in r²SCAN, electronic permittivities of main-group and closed-shell compounds were typically 4% too high (65 crystals), and static ones under 20 were 4% off (85, mostly measured at room temperature)."}, "notes": ["The indices and the reflectance, at normal incidence, hold well below the gap and above the vibrations, and the polarisability is by Clausius and Mossotti's relation. A single permittivity is a mean over directions, and the single index and the reflectance follow from the mean electronic permittivity. The principal indices are listed lowest first, and the birefringence is their spread.", "Tensors have x along a and y in the plane of a and b, and a Born tensor is that of the atom at its site's listed position, with a row for each direction of the field. An element's sites are numbered in the structure's order.", "The listed frequencies are harmonic, at Γ and transverse, with each degenerate set given once. Stability away from Γ wasn't calculated.", "The remaining notes are on the crystal's structure and ground state.", "The gap in r²SCAN+rVV10 is typically 20 to 30% too narrow, by our tests."], "values": {"static_permittivity": 8.09, "electronic_permittivity": 4.05, "ionic_permittivity": 4.04, "refractive_index": 2.01, "principal_refractive_indices": [1.839, 1.845, 2.317], "birefringence": 0.478, "reflectance_below_the_gap": 0.113, "electronic_polarisability_Å3_per_formula_unit": 20.5, "static_permittivity_tensor": [[10.5, 0, -1.28], [0, 6.85, 0], [-1.28, 0, 6.9]], "electronic_permittivity_tensor": [[4.91, 0, -0.83], [0, 3.38, 0], [-0.83, 0, 3.86]], "born_charges_e": [{"site": "K1", "mean": 1.17, "tensor": [[1.26, 0, -0.13], [0, 1.07, 0], [-0.08, 0, 1.19]]}, {"site": "K2", "mean": 1.02, "tensor": [[0.95, 0.02, 0.12], [0.03, 1.09, 0.05], [0.09, 0.07, 1.01]]}, {"site": "B", "mean": 0.7, "tensor": [[2.6, 0, -1.99], [0, -0.85, 0], [-1.96, 0, 0.35]]}, {"site": "P", "mean": -1.95, "tensor": [[-2.88, -0.11, 0.94], [-0.03, -1.2, -0.01], [0.92, 0.03, -1.78]]}], "infrared_active_frequencies_cm-1": [76, 81, 94, 102, 103, 125, 129, 133, 150, 153, 164, 390, 404, 504, 1134], "permittivity_that_each_adds": [0.05, 0.25, 0.54, 0.49, 0.35, 0.01, 0.45, 0.3, 0.23, 0.75, 0.43, 0.02, 0.02, 0.0, 0.14], "other_optical_frequencies_cm-1": [70, 76, 89, 95, 96, 100, 103, 110, 112, 129, 134, 152, 153, 163, 387, 399, 506, 1140], "highest_polar_longitudinal_frequency_cm-1": 1179}, "structure": {"cell": {"a": 9.245, "b": 8.787, "c": 8.996, "beta": 111.52}, "sites": [["K", "4e", 0, 0.152, 0.25], ["K", "8f", 0.2049, 0.4492, 0.9829], ["B", "4e", 0, 0.7826, 0.25], ["P", "8f", 0.1279, 0.2217, 0.6443]], "relaxed_in": "r²SCAN+rVV10", "starting_structure": "a measured one from the Crystallography Open Database"}, "ground_state": {"method": "r²SCAN+rVV10", "program": "dft", "energy_above_hull_meV_per_atom": 0, "magnetic_order": "none"}, "notes_on_the_results": {"notes": ["Of the 4.04 that the ions add to the mean permittivity, 0.75 comes from the vibration at 153 cm⁻¹ (kinetic energy 53% P and 45% K), 0.54 from that at 94 cm⁻¹ (74% P and 24% K) and 0.49 from that at 102 cm⁻¹ (90% K). The lowest vibration that adds 0.1 or more is at 81 cm⁻¹ (88% K and 11% P), and adds 0.25. The polar vibrations' mean frequency, weighted by what each adds and taken over inverse squares, is 119 cm⁻¹.", "The lowest optical vibration's kinetic energy is 78% K and 21% P, and the highest one's 85% B and 15% P.", "The structure's symmetry forbids piezoelectricity."]}, "run_times": {"this_property": ["r²SCAN+rVV10 finite-difference Γ-point phonons with their ground state (12 atoms, 45 k-points): 36 s on 16 vCPUs (AMD EPYC).", "r²SCAN DFPT permittivity and Born charges with their ground state (12 atoms, 45 k-points, further k-points of its own for the field's response): 20 s on 16 vCPUs (AMD EPYC).", "Together these used 15 vCPU-minutes."]}}